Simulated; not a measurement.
{"formula": "Sr2Sc2Sb2S", "space_group": "I4/mmm", "property": "magnetic ordering temperature, exchange couplings and magnons", "method": {"name": "r²SCAN linear response, with a classical Monte Carlo", "program": "The DFT code and UppASD 6.0.2"}, "notes": ["The spins are turned slightly, with all the electrons free to relax, and the energy is mapped on E = −Σ J e·e over pairs of unit vectors, so a positive J favours parallel spins.", "The Curie–Weiss temperature is much rougher than an ordering temperature, and can have the wrong sign where couplings compete.", "A coupling's neighbours are the number of such pairs that an atom of its first site has, on average.", "The values leave out spin–orbit coupling."], "caution": "Some of these results are doubtful; see the notes after them.", "values": {"curie_temperature_K": 110, "mean_field_temperature_K": 152, "curie_weiss_temperature_K": 152, "model_keeps_the_order": true, "magnon_bandwidth_meV": 186, "spin_wave_stiffness_meV_Å2": 390, "exchange_stiffness_pJ_per_m": 0.98, "mean_spins_with_what_they_induce_μB": {"Sc": 0.62}, "chief_couplings": [{"pair": "Sc–Sc", "distance_Å": 3.43, "neighbours": 4, "J_meV": 3.44}, {"pair": "Sc–Sc", "distance_Å": 4.85, "neighbours": 2, "J_meV": 5.16}, {"pair": "Sc–Sc", "distance_Å": 4.85, "neighbours": 2, "J_meV": 2.44}, {"pair": "Sc–Sc", "distance_Å": 6.86, "neighbours": 4, "J_meV": 1.5}, {"pair": "Sc–Sc", "distance_Å": 7.67, "neighbours": 8, "J_meV": 0.76}, {"pair": "Sc–Sc", "distance_Å": 9.7, "neighbours": 2, "J_meV": 1.91}, {"pair": "Sc–Sc", "distance_Å": 9.7, "neighbours": 2, "J_meV": -0.79}, {"pair": "Sc–Sc", "distance_Å": 9.7, "neighbours": 8, "J_meV": 0.07}, {"pair": "Sc–Sc", "distance_Å": 10.85, "neighbours": 4, "J_meV": -0.42}, {"pair": "Sc–Sc", "distance_Å": 10.85, "neighbours": 8, "J_meV": 0.11}, {"pair": "Sc–Sc", "distance_Å": 10.85, "neighbours": 4, "J_meV": -0.07}, {"pair": "Sc–Sc", "distance_Å": 14.55, "neighbours": 2, "J_meV": 1.27}, {"pair": "Sc–Sc", "distance_Å": 14.55, "neighbours": 2, "J_meV": -0.8}]}, "structure": {"cell": {"a": 4.851, "c": 16.807}, "sites": [["Sr", "4e", 0, 0, 0.1736], ["Sc", "4c", 0, 0.5, 0], ["Sb", "4e", 0, 0, 0.376], ["S", "2a", 0, 0, 0]], "relaxed_in": "r²SCAN+rVV10", "starting_structure": "a calculated one from the Alexandria database"}, "ground_state": {"method": "r²SCAN+rVV10", "program": "dft", "energy_above_hull_meV_per_atom": 96, "magnetic_order": "ferromagnetic"}, "notes_on_the_results": {"notes": ["In this calculation it is a metal. The moment on Sr (0.12 μB) counts as induced, and not as a spin. Induced moments are by Hirshfeld's partitioning.", "All of one atom's couplings add up to: Sc +39.3 meV. The model fades them out between 12 and 24 Å, and each sum is of the faded ones, though the chief couplings are given whole.", "In the model this order is stable against every small turn, so no spiral, canting or other order lies lower.", "Moments this small change their size as they turn, which the model leaves out, so the temperatures may be wrong by a factor of two or more.", "The magnons are from linear spin-wave theory without anisotropy. Their stiffness is the geometric mean of three principal values that run from 190 to 560 meV Å². The higher magnons would be broadened by the electrons' spin flips. The model holds these small moments at a fixed size, so its magnons may be far off.", "The response is on a k-mesh of 512 points, with a smearing of 0.1 eV.", "A metal's distant couplings converge slowly. In our test on 142 metals of up to 16 atoms, by the force theorem, a k-mesh 1.5 times as fine, with the couplings faded out by 36 Å, changed the mean-field temperature by a median 1%. It changed those stiffnesses and magnon speeds that we would give as values by a median 3%, and one in ten by over 14%, and it reversed the order's stability against small turns in 9 of the metals.", "The remaining notes are on the crystal's structure and ground state.", "DFT often gives a metal weak moments that the real one lacks, so this one's may not be real."]}, "run_times": {"this_property": ["r²SCAN single point (7 atoms, 72 k-points, spin-polarised, light settings): 8 s on 4 vCPUs (AMD EPYC).", "r²SCAN single point with exchange couplings (7 atoms, 512 k-points, spin-polarised): 15 min on 8 vCPUs (Intel Xeon).", "UppASD, classical Heisenberg Monte Carlo temperature scan with the model's ground state and spin waves (2 spins and 556 couplings per cell, supercells of some thousands of spins): 4.0 min on 2 vCPUs (Intel Xeon).", "Together these used 2.1 vCPU-hours."]}}